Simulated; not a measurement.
{"formula": "La3RuPt", "space_group": "P2_1/c", "property": "orbital make-up of the electronic states", "method": {"name": "r²SCAN, with Löwdin's projections of the states", "program": "our DFT code", "known_error": "In our tests on 61 crystals, our DFT code and VASP agreed within 0.05 eV on a centre and 1 point on a share nine times in ten, but another choice of orbitals often changes a share by 10 to 60% of itself, and typically moves a centre by 0.1 eV, or by 0.3 for an early metal's d and 0.7 for a metal's p."}, "notes": ["Our DFT code projects the states on free atoms' orbitals, made orthogonal by Löwdin's method, and our own script averages over energy, so counts and shares are approximate.", "A shell's centre is the mean energy of the middle 80% of its filled states, over all its element's atoms, and its marks are the means around their 10% and 90% points. Its count includes its share of the bonds, so a formally empty shell has one too.", "Energies are from the Fermi level, and states are counted down to −12 eV, or −17 for La 5d. A shell may have gaps between its marks, so its centre is a mean and needn't be a level. Weight in a distant band can pull a mark far out, and the centre too.", "Densities of states are of both spins, and are converged to about 5%, except beside narrow peaks and in dips. Those at the Fermi level are averaged over about 0.1 eV, so beside a steep edge they take in its tail.", "The rest of the states lies in shells that aren't named, such as most elements' outer s, or in no orbital, as between the atoms. Most metals' empty p shells aren't projected on, so their neighbours' counts and shares take in part of that weight.", "The d shell of La is wide enough to take in part of the neighbours' states, so its weight in the filled states and at the Fermi level can be too high.", "The f shell of La is empty in the free atom, so its count is mixed in from other states, and its weight in the filled states and at the Fermi level depends much on the projection.", "These states are calculated without spin–orbit coupling, which would split Pt 5d."], "caution": "The crystal's structure or ground state is in some doubt; see the notes after the results.", "structure": {"cell": {"a": 8.813, "b": 7.611, "c": 8.776, "beta": 106.27}, "sites": [["La", "4e", 0.0401, 0.0081, 0.2234], ["La", "4e", 0.2872, 0.6665, 0.1043], ["La", "4e", 0.3412, 0.2017, 0.0221], ["Ru", "4e", 0.0455, 0.1922, 0.5008], ["Pt", "4e", 0.4002, 0.5288, 0.8213]], "relaxed_in": "r²SCAN", "starting_structure": "a calculated one from the Alexandria database"}, "values": {"filled_shells": {"La 5d": {"electrons_per_atom": 2.1, "centre_eV": -1.97, "lower_mark_eV": -3.9, "upper_mark_eV": -0.3}, "La 4f": {"electrons_per_atom": 0.2, "centre_eV": -1.83, "lower_mark_eV": -3.5, "upper_mark_eV": -0.4}, "Ru 4d": {"electrons_per_atom": 7.4, "centre_eV": -1.88, "lower_mark_eV": -2.7, "upper_mark_eV": -0.9}, "Pt 5d": {"electrons_per_atom": 8.9, "centre_eV": -3.46, "lower_mark_eV": -4.0, "upper_mark_eV": -2.6}}, "states_at_the_fermi_level_per_eV_per_atom": 0.83, "mean_states_per_eV_per_atom_in_ranges_from_the_fermi_level": {"−1.5 to 0 eV": 0.81, "−0.3 to 0 eV": 0.64, "0 to 0.3 eV": 0.75, "0 to 1.5 eV": 0.98}, "shares_at_the_fermi_level_percent": {"La 5d": 64, "Ru 4d": 8, "La 4f": 6, "Pt 5d": 3, "the rest": 19}, "states_at_the_fermi_level_per_eV_per_atom_of_its_element": {"La 5d": 0.89, "La 4f": 0.081, "Ru 4d": 0.33, "Pt 5d": 0.11}}, "ground_state": {"method": "r²SCAN", "program": "our DFT code", "energy_above_hull_meV_per_atom": 30, "magnetic_order": "none"}, "notes_on_the_results": {"notes": ["Within 1.5 eV of the Fermi level the density of states, per eV and atom and averaged over about 0.1 eV, is highest (1.27) at +1.25 eV. Within 1.5 eV of the Fermi level it is lowest (0.52) at −1.05 eV.", "The remaining notes are on the crystal's structure and ground state.", "Another structure of this formula, one built by analogy with a form of La₃RuAg, in space group Pnma, lies 19 meV per atom below the crystal."]}, "run_times": {"this_property": ["Our DFT code, r²SCAN single point with density of states (20 atoms, 5×5×5 k-mesh, 576-point k-mesh for the density of states): 2.7 min on 16 vCPUs (AMD EPYC)."]}}